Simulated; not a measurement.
{"formula": "InVTe2O8", "space_group": "P2_1/c", "property": "infrared spectrum", "method": {"name": "r²SCAN+rVV10, from the harmonic vibrations at Γ and the Born charges, with the response to a field in r²SCAN", "program": "dft", "known_error": "In our tests of r²SCAN on 200 measured infrared and Raman lines of 41 crystals, half of the frequencies were within 1.6% and nine in ten within 7%, soft ones worst, but no intensity was compared with a measurement."}, "notes": ["By symmetry, the optical modes are 36Ag + 36Bg, seen in Raman spectra alone; and 35Au + 34Bu, seen in infrared spectra alone.", "Only a few kinds of bond are examined in naming a mode's motion, so it may also stretch others.", "The lines are at their harmonic, transverse frequencies. Stability away from Γ wasn't calculated. Intensities are areas, averaged over directions and for a mole of the formula as it's written. A relative one has the largest as 100, and is null where symmetry forbids the line. Brackets give the direction of the field that is absorbed. Only the main shares of the kinetic energy are given.", "The values leave out spin–orbit coupling.", "The remaining notes are on the crystal's structure and ground state.", "In our tests on thirteen oxides of pentavalent V, the gap in r²SCAN was from 13% narrower than the measured one to 30% wider, and more often wider."], "structure": {"cell": {"a": 7.831, "b": 5.122, "c": 17.894, "beta": 112.01}, "sites": [["In", "4e", 0.0231, 0.2216, 0.1748], ["V", "4e", 0.2879, 0.2029, 0.4265], ["Te", "4e", 0.2049, 0.6505, 0.0669], ["Te", "4e", 0.3525, 0.7359, 0.2796], ["O", "4e", 0.0323, 0.1096, 0.5678], ["O", "4e", 0.0985, 0.1075, 0.904], ["O", "4e", 0.1173, 0.5639, 0.2516], ["O", "4e", 0.2426, 0.5687, 0.8597], ["O", "4e", 0.274, 0.0302, 0.2143], ["O", "4e", 0.3443, 0.0845, 0.5284], ["O", "4e", 0.3592, 0.5587, 0.176], ["O", "4e", 0.4524, 0.1257, 0.9169]], "relaxed_in": "r²SCAN+rVV10", "starting_structure": "a measured one from the Crystallography Open Database"}, "values": {"infrared_active_lines": 69, "strongest_line_cm-1": 677, "its_intensity_km_per_mol": 1142, "total_intensity_km_per_mol": 11448, "highest_polar_longitudinal_frequency_cm-1": 992, "lines": [{"frequency_cm-1": 40, "symmetry": "Ag", "relative_intensity": null, "raman_active": true, "kinetic_energy": "Te 44%, O 26%, In 22%"}, {"frequency_cm-1": 47, "symmetry": "Bg", "relative_intensity": null, "raman_active": true, "kinetic_energy": "Te 41%, In 32%, O 20%"}, {"frequency_cm-1": 52, "symmetry": "Au (∥ b)", "relative_intensity": 1, "raman_active": false, "kinetic_energy": "Te 66%, O 30%"}, {"frequency_cm-1": 67, "symmetry": "Bu (⊥ b)", "relative_intensity": 8, "raman_active": false, "kinetic_energy": "Te 58%, O 23%"}, {"frequency_cm-1": 68, "symmetry": "Bu (⊥ b)", "relative_intensity": 0, "raman_active": false, "kinetic_energy": "Te 50%, O 31%"}, {"frequency_cm-1": 69, "symmetry": "Au (∥ b)", "relative_intensity": 0, "raman_active": false, "kinetic_energy": "O 46%, V 24%, Te 15%"}, {"frequency_cm-1": 73, "symmetry": "Ag", "relative_intensity": null, "raman_active": true, "kinetic_energy": "Te 42%, O 29%, V 19%"}, {"frequency_cm-1": 74, "symmetry": "Bg", "relative_intensity": null, "raman_active": true, "kinetic_energy": "Te 69%, O 21%"}, {"frequency_cm-1": 76, "symmetry": "Au (∥ b)", "relative_intensity": 0, "raman_active": false, "kinetic_energy": "Te 60%, In 18%, O 16%"}, {"frequency_cm-1": 78, "symmetry": "Ag", "relative_intensity": null, "raman_active": true, "kinetic_energy": "Te 74%, O 20%"}, {"frequency_cm-1": 83, "symmetry": "Bg", "relative_intensity": null, "raman_active": true, "kinetic_energy": "O 44%, Te 35%"}, {"frequency_cm-1": 88, "symmetry": "Bg", "relative_intensity": null, "raman_active": true, "kinetic_energy": "Te 40%, O 39%"}, {"frequency_cm-1": 89, "symmetry": "Bu (⊥ b)", "relative_intensity": 6, "raman_active": false, "kinetic_energy": "O 48%, Te 36%"}, {"frequency_cm-1": 98, "symmetry": "Au (∥ b)", "relative_intensity": 0, "raman_active": false, "kinetic_energy": "Te 57%, O 23%, In 19%"}, {"frequency_cm-1": 103, "symmetry": "Ag", "relative_intensity": null, "raman_active": true, "kinetic_energy": "In 41%, Te 34%, O 20%"}, {"frequency_cm-1": 105, "symmetry": "Bg", "relative_intensity": null, "raman_active": true, "kinetic_energy": "In 51%, O 29%, Te 16%"}, {"frequency_cm-1": 108, "symmetry": "Au (∥ b)", "relative_intensity": 2, "raman_active": false, "kinetic_energy": "Te 44%, O 31%, In 22%"}, {"frequency_cm-1": 111, "symmetry": "Ag", "relative_intensity": null, "raman_active": true, "kinetic_energy": "In 38%, Te 32%, O 21%"}, {"frequency_cm-1": 117, "symmetry": "Bu (⊥ b)", "relative_intensity": 12, "raman_active": false, "kinetic_energy": "O 63%, Te 20%"}, {"frequency_cm-1": 119, "symmetry": "Bg", "relative_intensity": null, "raman_active": true, "kinetic_energy": "Te 58%, O 34%"}, {"frequency_cm-1": 120, "symmetry": "Bu (⊥ b)", "relative_intensity": 4, "raman_active": false, "kinetic_energy": "Te 51%, O 27%, In 17%"}, {"frequency_cm-1": 124, "symmetry": "Au (∥ b)", "relative_intensity": 0, "raman_active": false, "kinetic_energy": "O 47%, Te 29%"}, {"frequency_cm-1": 128, "symmetry": "Bg", "relative_intensity": null, "raman_active": true, "kinetic_energy": "Te 52%, O 31%"}, {"frequency_cm-1": 128, "symmetry": "Ag", "relative_intensity": null, "raman_active": true, "kinetic_energy": "O 58%, Te 27%"}, {"frequency_cm-1": 130, "symmetry": "Ag", "relative_intensity": null, "raman_active": true, "kinetic_energy": "O 54%, Te 24%, V 16%"}, {"frequency_cm-1": 136, "symmetry": "Au (∥ b)", "relative_intensity": 0, "raman_active": false, "kinetic_energy": "O 68%"}, {"frequency_cm-1": 138, "symmetry": "Bu (⊥ b)", "relative_intensity": 2, "raman_active": false, "kinetic_energy": "In 36%, Te 33%, O 29%"}, {"frequency_cm-1": 143, "symmetry": "Ag", "relative_intensity": null, "raman_active": true, "kinetic_energy": "Te 63%, O 34%"}, {"frequency_cm-1": 144, "symmetry": "Bu (⊥ b)", "relative_intensity": 8, "raman_active": false, "kinetic_energy": "O 47%, In 34%"}, {"frequency_cm-1": 144, "symmetry": "Bg", "relative_intensity": null, "raman_active": true, "kinetic_energy": "O 46%, V 29%"}, {"frequency_cm-1": 148, "symmetry": "Au (∥ b)", "relative_intensity": 1, "raman_active": false, "kinetic_energy": "Te 47%, In 26%, O 23%"}, {"frequency_cm-1": 149, "symmetry": "Au (∥ b)", "relative_intensity": 1, "raman_active": false, "kinetic_energy": "O 50%, Te 26%, In 15%"}, {"frequency_cm-1": 149, "symmetry": "Bu (⊥ b)", "relative_intensity": 2, "raman_active": false, "kinetic_energy": "O 57%, V 22%, Te 17%"}, {"frequency_cm-1": 151, "symmetry": "Ag", "relative_intensity": null, "raman_active": true, "kinetic_energy": "O 47%, In 23%, Te 17%"}, {"frequency_cm-1": 155, "symmetry": "Bg", "relative_intensity": null, "raman_active": true, "kinetic_energy": "In 45%, O 38%"}, {"frequency_cm-1": 160, "symmetry": "Ag", "relative_intensity": null, "raman_active": true, "kinetic_energy": "O 52%, Te 35%"}, {"frequency_cm-1": 162, "symmetry": "Bg", "relative_intensity": null, "raman_active": true, "kinetic_energy": "Te 42%, O 40%"}, {"frequency_cm-1": 164, "symmetry": "Bu (⊥ b)", "relative_intensity": 17, "raman_active": false, "kinetic_energy": "O 48%, Te 42%"}, {"frequency_cm-1": 166, "symmetry": "Ag", "relative_intensity": null, "raman_active": true, "kinetic_energy": "In 40%, O 37%, Te 18%"}, {"frequency_cm-1": 175, "symmetry": "Au (∥ b)", "relative_intensity": 8, "raman_active": false, "kinetic_energy": "O 44%, In 43%"}, {"frequency_cm-1": 182, "symmetry": "Bg", "relative_intensity": null, "raman_active": true, "kinetic_energy": "O 53%, Te 29%"}, {"frequency_cm-1": 184, "symmetry": "Bu (⊥ b)", "relative_intensity": 13, "raman_active": false, "kinetic_energy": "O 51%, Te 25%, V 17%"}, {"frequency_cm-1": 188, "symmetry": "Au (∥ b)", "relative_intensity": 1, "raman_active": false, "kinetic_energy": "O 42%, Te 28%, In 21%"}, {"frequency_cm-1": 202, "symmetry": "Ag", "relative_intensity": null, "raman_active": true, "kinetic_energy": "O 57%, Te 21%"}, {"frequency_cm-1": 205, "symmetry": "Bu (⊥ b)", "relative_intensity": 25, "raman_active": false, "kinetic_energy": "O 53%, In 26%, Te 18%"}, {"frequency_cm-1": 207, "symmetry": "Ag", "relative_intensity": null, "raman_active": true, "kinetic_energy": "Te 39%, In 34%, O 23%"}, {"frequency_cm-1": 208, "symmetry": "Bg", "relative_intensity": null, "raman_active": true, "kinetic_energy": "O 84%"}, {"frequency_cm-1": 208, "symmetry": "Au (∥ b)", "relative_intensity": 17, "raman_active": false, "kinetic_energy": "O 76%"}, {"frequency_cm-1": 218, "symmetry": "Bu (⊥ b)", "relative_intensity": 6, "raman_active": false, "kinetic_energy": "O 60%, In 21%"}, {"frequency_cm-1": 218, "symmetry": "Ag", "relative_intensity": null, "raman_active": true, "kinetic_energy": "O 90%", "motion": "turns VO₄ groups"}, {"frequency_cm-1": 218, "symmetry": "Bg", "relative_intensity": null, "raman_active": true, "kinetic_energy": "In 36%, Te 32%, O 32%"}, {"frequency_cm-1": 223, "symmetry": "Au (∥ b)", "relative_intensity": 7, "raman_active": false, "kinetic_energy": "O 41%, Te 37%, In 20%"}, {"frequency_cm-1": 225, "symmetry": "Au (∥ b)", "relative_intensity": 6, "raman_active": false, "kinetic_energy": "O 71%, V 19%"}, {"frequency_cm-1": 233, "symmetry": "Ag", "relative_intensity": null, "raman_active": true, "kinetic_energy": "O 59%, V 16%"}, {"frequency_cm-1": 234, "symmetry": "Bg", "relative_intensity": null, "raman_active": true, "kinetic_energy": "O 60%, V 23%"}, {"frequency_cm-1": 244, "symmetry": "Bu (⊥ b)", "relative_intensity": 0, "raman_active": false, "kinetic_energy": "O 44%, In 28%, Te 20%"}, {"frequency_cm-1": 244, "symmetry": "Bg", "relative_intensity": null, "raman_active": true, "kinetic_energy": "O 50%, In 18%, Te 17%"}, {"frequency_cm-1": 248, "symmetry": "Au (∥ b)", "relative_intensity": 0, "raman_active": false, "kinetic_energy": "O 69%, Te 18%"}, {"frequency_cm-1": 249, "symmetry": "Ag", "relative_intensity": null, "raman_active": true, "kinetic_energy": "O 74%"}, {"frequency_cm-1": 253, "symmetry": "Bg", "relative_intensity": null, "raman_active": true, "kinetic_energy": "O 80%"}, {"frequency_cm-1": 259, "symmetry": "Au (∥ b)", "relative_intensity": 0, "raman_active": false, "kinetic_energy": "O 78%, Te 16%"}, {"frequency_cm-1": 265, "symmetry": "Ag", "relative_intensity": null, "raman_active": true, "kinetic_energy": "O 68%, Te 21%"}, {"frequency_cm-1": 271, "symmetry": "Ag", "relative_intensity": null, "raman_active": true, "kinetic_energy": "O 79%"}, {"frequency_cm-1": 275, "symmetry": "Bg", "relative_intensity": null, "raman_active": true, "kinetic_energy": "O 80%"}, {"frequency_cm-1": 277, "symmetry": "Bu (⊥ b)", "relative_intensity": 2, "raman_active": false, "kinetic_energy": "O 75%"}, {"frequency_cm-1": 280, "symmetry": "Bu (⊥ b)", "relative_intensity": 14, "raman_active": false, "kinetic_energy": "O 84%"}, {"frequency_cm-1": 286, "symmetry": "Au (∥ b)", "relative_intensity": 0, "raman_active": false, "kinetic_energy": "O 72%"}, {"frequency_cm-1": 294, "symmetry": "Ag", "relative_intensity": null, "raman_active": true, "kinetic_energy": "O 71%"}, {"frequency_cm-1": 299, "symmetry": "Bu (⊥ b)", "relative_intensity": 9, "raman_active": false, "kinetic_energy": "O 72%, Te 17%"}, {"frequency_cm-1": 304, "symmetry": "Bg", "relative_intensity": null, "raman_active": true, "kinetic_energy": "O 61%, Te 19%"}, {"frequency_cm-1": 307, "symmetry": "Au (∥ b)", "relative_intensity": 2, "raman_active": false, "kinetic_energy": "O 77%"}, {"frequency_cm-1": 311, "symmetry": "Bg", "relative_intensity": null, "raman_active": true, "kinetic_energy": "O 76%, Te 19%"}, {"frequency_cm-1": 313, "symmetry": "Bu (⊥ b)", "relative_intensity": 0, "raman_active": false, "kinetic_energy": "O 70%, Te 17%"}, {"frequency_cm-1": 324, "symmetry": "Ag", "relative_intensity": null, "raman_active": true, "kinetic_energy": "O 84%", "motion": "bends VO₄ groups"}, {"frequency_cm-1": 332, "symmetry": "Au (∥ b)", "relative_intensity": 4, "raman_active": false, "kinetic_energy": "O 85%", "motion": "bends VO₄ groups"}, {"frequency_cm-1": 333, "symmetry": "Bu (⊥ b)", "relative_intensity": 48, "raman_active": false, "kinetic_energy": "O 84%", "motion": "bends VO₄ groups"}, {"frequency_cm-1": 335, "symmetry": "Bu (⊥ b)", "relative_intensity": 4, "raman_active": false, "kinetic_energy": "O 85%"}, {"frequency_cm-1": 338, "symmetry": "Bg", "relative_intensity": null, "raman_active": true, "kinetic_energy": "O 93%", "motion": "bends VO₄ groups"}, {"frequency_cm-1": 340, "symmetry": "Au (∥ b)", "relative_intensity": 0, "raman_active": false, "kinetic_energy": "O 73%, V 23%", "motion": "bends VO₄ groups"}, {"frequency_cm-1": 367, "symmetry": "Ag", "relative_intensity": null, "raman_active": true, "kinetic_energy": "O 83%", "motion": "bends VO₄ groups"}, {"frequency_cm-1": 367, "symmetry": "Bg", "relative_intensity": null, "raman_active": true, "kinetic_energy": "O 80%", "motion": "bends VO₄ groups"}, {"frequency_cm-1": 390, "symmetry": "Ag", "relative_intensity": null, "raman_active": true, "kinetic_energy": "O 96%", "motion": "bends VO₄ groups"}, {"frequency_cm-1": 391, "symmetry": "Bg", "relative_intensity": null, "raman_active": true, "kinetic_energy": "O 93%", "motion": "bends VO₄ groups"}, {"frequency_cm-1": 394, "symmetry": "Bu (⊥ b)", "relative_intensity": 39, "raman_active": false, "kinetic_energy": "O 86%"}, {"frequency_cm-1": 396, "symmetry": "Au (∥ b)", "relative_intensity": 1, "raman_active": false, "kinetic_energy": "O 95%"}, {"frequency_cm-1": 402, "symmetry": "Bu (⊥ b)", "relative_intensity": 52, "raman_active": false, "kinetic_energy": "O 81%"}, {"frequency_cm-1": 404, "symmetry": "Bg", "relative_intensity": null, "raman_active": true, "kinetic_energy": "O 83%"}, {"frequency_cm-1": 407, "symmetry": "Bu (⊥ b)", "relative_intensity": 12, "raman_active": false, "kinetic_energy": "O 93%", "motion": "bends VO₄ groups"}, {"frequency_cm-1": 409, "symmetry": "Au (∥ b)", "relative_intensity": 11, "raman_active": false, "kinetic_energy": "O 94%"}, {"frequency_cm-1": 414, "symmetry": "Ag", "relative_intensity": null, "raman_active": true, "kinetic_energy": "O 90%"}, {"frequency_cm-1": 417, "symmetry": "Bg", "relative_intensity": null, "raman_active": true, "kinetic_energy": "O 93%", "motion": "bends VO₄ groups"}, {"frequency_cm-1": 419, "symmetry": "Ag", "relative_intensity": null, "raman_active": true, "kinetic_energy": "O 92%"}, {"frequency_cm-1": 422, "symmetry": "Au (∥ b)", "relative_intensity": 9, "raman_active": false, "kinetic_energy": "O 91%"}, {"frequency_cm-1": 423, "symmetry": "Bu (⊥ b)", "relative_intensity": 10, "raman_active": false, "kinetic_energy": "O 93%", "motion": "bends VO₄ groups"}, {"frequency_cm-1": 425, "symmetry": "Au (∥ b)", "relative_intensity": 5, "raman_active": false, "kinetic_energy": "O 90%"}, {"frequency_cm-1": 434, "symmetry": "Ag", "relative_intensity": null, "raman_active": true, "kinetic_energy": "O 88%"}, {"frequency_cm-1": 434, "symmetry": "Bg", "relative_intensity": null, "raman_active": true, "kinetic_energy": "O 91%"}, {"frequency_cm-1": 435, "symmetry": "Bu (⊥ b)", "relative_intensity": 2, "raman_active": false, "kinetic_energy": "O 92%"}, {"frequency_cm-1": 436, "symmetry": "Au (∥ b)", "relative_intensity": 7, "raman_active": false, "kinetic_energy": "O 87%"}, {"frequency_cm-1": 481, "symmetry": "Ag", "relative_intensity": null, "raman_active": true, "kinetic_energy": "O 90%"}, {"frequency_cm-1": 488, "symmetry": "Bg", "relative_intensity": null, "raman_active": true, "kinetic_energy": "O 90%"}, {"frequency_cm-1": 500, "symmetry": "Bu (⊥ b)", "relative_intensity": 40, "raman_active": false, "kinetic_energy": "O 83%"}, {"frequency_cm-1": 504, "symmetry": "Ag", "relative_intensity": null, "raman_active": true, "kinetic_energy": "O 93%"}, {"frequency_cm-1": 510, "symmetry": "Au (∥ b)", "relative_intensity": 2, "raman_active": false, "kinetic_energy": "O 75%"}, {"frequency_cm-1": 520, "symmetry": "Bg", "relative_intensity": null, "raman_active": true, "kinetic_energy": "O 79%"}, {"frequency_cm-1": 521, "symmetry": "Au (∥ b)", "relative_intensity": 20, "raman_active": false, "kinetic_energy": "O 95%"}, {"frequency_cm-1": 527, "symmetry": "Ag", "relative_intensity": null, "raman_active": true, "kinetic_energy": "O 80%"}, {"frequency_cm-1": 544, "symmetry": "Bu (⊥ b)", "relative_intensity": 51, "raman_active": false, "kinetic_energy": "O 87%"}, {"frequency_cm-1": 554, "symmetry": "Bg", "relative_intensity": null, "raman_active": true, "kinetic_energy": "O 95%"}, {"frequency_cm-1": 577, "symmetry": "Bu (⊥ b)", "relative_intensity": 76, "raman_active": false, "kinetic_energy": "O 93%", "motion": "stretches Te–O"}, {"frequency_cm-1": 588, "symmetry": "Au (∥ b)", "relative_intensity": 7, "raman_active": false, "kinetic_energy": "O 94%", "motion": "stretches Te–O"}, {"frequency_cm-1": 589, "symmetry": "Ag", "relative_intensity": null, "raman_active": true, "kinetic_energy": "O 89%", "motion": "stretches Te–O"}, {"frequency_cm-1": 610, "symmetry": "Bu (⊥ b)", "relative_intensity": 11, "raman_active": false, "kinetic_energy": "O 88%", "motion": "stretches Te–O"}, {"frequency_cm-1": 611, "symmetry": "Bg", "relative_intensity": null, "raman_active": true, "kinetic_energy": "O 90%", "motion": "stretches Te–O"}, {"frequency_cm-1": 649, "symmetry": "Bg", "relative_intensity": null, "raman_active": true, "kinetic_energy": "O 91%", "motion": "stretches Te–O"}, {"frequency_cm-1": 652, "symmetry": "Au (∥ b)", "relative_intensity": 48, "raman_active": false, "kinetic_energy": "O 91%", "motion": "stretches Te–O"}, {"frequency_cm-1": 653, "symmetry": "Ag", "relative_intensity": null, "raman_active": true, "kinetic_energy": "O 91%", "motion": "stretches Te–O"}, {"frequency_cm-1": 677, "symmetry": "Bu (⊥ b)", "relative_intensity": 100, "raman_active": false, "kinetic_energy": "O 89%", "motion": "stretches Te–O"}, {"frequency_cm-1": 685, "symmetry": "Bg", "relative_intensity": null, "raman_active": true, "kinetic_energy": "O 89%", "motion": "stretches Te–O"}, {"frequency_cm-1": 685, "symmetry": "Ag", "relative_intensity": null, "raman_active": true, "kinetic_energy": "O 90%", "motion": "stretches Te–O"}, {"frequency_cm-1": 692, "symmetry": "Au (∥ b)", "relative_intensity": 1, "raman_active": false, "kinetic_energy": "O 89%", "motion": "stretches Te–O"}, {"frequency_cm-1": 724, "symmetry": "Bu (⊥ b)", "relative_intensity": 13, "raman_active": false, "kinetic_energy": "O 84%", "motion": "stretches V–O antisymmetrically"}, {"frequency_cm-1": 727, "symmetry": "Ag", "relative_intensity": null, "raman_active": true, "kinetic_energy": "O 79%, V 19%", "motion": "stretches V–O antisymmetrically"}, {"frequency_cm-1": 733, "symmetry": "Au (∥ b)", "relative_intensity": 26, "raman_active": false, "kinetic_energy": "O 81%", "motion": "stretches Te–O"}, {"frequency_cm-1": 743, "symmetry": "Bg", "relative_intensity": null, "raman_active": true, "kinetic_energy": "O 79%, V 21%", "motion": "stretches V–O antisymmetrically"}, {"frequency_cm-1": 764, "symmetry": "Bg", "relative_intensity": null, "raman_active": true, "kinetic_energy": "O 88%", "motion": "stretches Te–O"}, {"frequency_cm-1": 765, "symmetry": "Ag", "relative_intensity": null, "raman_active": true, "kinetic_energy": "O 88%", "motion": "stretches Te–O"}, {"frequency_cm-1": 767, "symmetry": "Bu (⊥ b)", "relative_intensity": 34, "raman_active": false, "kinetic_energy": "O 88%", "motion": "stretches Te–O"}, {"frequency_cm-1": 782, "symmetry": "Au (∥ b)", "relative_intensity": 49, "raman_active": false, "kinetic_energy": "O 92%", "motion": "stretches Te–O"}, {"frequency_cm-1": 783, "symmetry": "Ag", "relative_intensity": null, "raman_active": true, "kinetic_energy": "O 91%", "motion": "stretches Te–O"}, {"frequency_cm-1": 793, "symmetry": "Bg", "relative_intensity": null, "raman_active": true, "kinetic_energy": "O 91%", "motion": "stretches Te–O"}, {"frequency_cm-1": 799, "symmetry": "Bu (⊥ b)", "relative_intensity": 13, "raman_active": false, "kinetic_energy": "O 89%", "motion": "stretches Te–O"}, {"frequency_cm-1": 817, "symmetry": "Au (∥ b)", "relative_intensity": 3, "raman_active": false, "kinetic_energy": "O 84%", "motion": "stretches V–O antisymmetrically"}, {"frequency_cm-1": 855, "symmetry": "Bu (⊥ b)", "relative_intensity": 58, "raman_active": false, "kinetic_energy": "O 80%, V 20%", "motion": "stretches V–O"}, {"frequency_cm-1": 860, "symmetry": "Au (∥ b)", "relative_intensity": 13, "raman_active": false, "kinetic_energy": "O 79%, V 20%", "motion": "stretches V–O"}, {"frequency_cm-1": 875, "symmetry": "Bg", "relative_intensity": null, "raman_active": true, "kinetic_energy": "O 80%, V 19%", "motion": "stretches V–O"}, {"frequency_cm-1": 876, "symmetry": "Ag", "relative_intensity": null, "raman_active": true, "kinetic_energy": "O 81%, V 18%", "motion": "stretches V–O"}, {"frequency_cm-1": 959, "symmetry": "Bg", "relative_intensity": null, "raman_active": true, "kinetic_energy": "O 76%, V 24%", "motion": "stretches V–O"}, {"frequency_cm-1": 959, "symmetry": "Ag", "relative_intensity": null, "raman_active": true, "kinetic_energy": "O 76%, V 24%", "motion": "stretches V–O"}, {"frequency_cm-1": 964, "symmetry": "Bu (⊥ b)", "relative_intensity": 43, "raman_active": false, "kinetic_energy": "O 76%, V 23%", "motion": "stretches V–O"}, {"frequency_cm-1": 966, "symmetry": "Au (∥ b)", "relative_intensity": 15, "raman_active": false, "kinetic_energy": "O 76%, V 23%", "motion": "stretches V–O"}]}, "ground_state": {"method": "r²SCAN+rVV10", "program": "dft", "energy_above_hull_meV_per_atom": 0, "magnetic_order": "none"}, "notes_on_the_results": {"notes": ["The Born charges, as means over directions and each element's atoms, are 3.63 for In, 4.11 for V, 4.59 for Te and −2.12 for O. A line's dipole needn't follow from the mean Born charges, since their principal values run from 2.48 to 6.63 for Te and from −4.96 to −0.63 for O."]}, "run_times": {"this_property": ["r²SCAN+rVV10 finite-difference Γ-point phonons with their ground state (48 atoms, 18 k-points): 15 min on 16 vCPUs (Intel Xeon).", "r²SCAN DFPT permittivity and Born charges with their ground state (48 atoms, 18 k-points, further k-points of its own for the field's response): 5 s on one H100 GPU.", "Together these used 4.0 vCPU-hours and 5 s of an H100."]}}